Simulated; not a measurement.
{"property": "cleavage", "host": "Al", "host_structure": "fcc", "plane": "(1 1 1)", "series": ["The cleavage of fcc Al", "The cleavage of fcc crystals on (1 1 1)"], "definition": "The work of separation is the energy to part the crystal at a cut, per unit area, and so is the sum of the two new faces' energies. The rigid one moves the two sides apart with no atom relaxed, and the traction is its slope with the opening. The cut is the one with the lowest relaxed work that was found in the plane's own cell, and the lowest work also counts any wider cell that was searched. Griffith's toughness is the stress intensity at which a sharp mode-I crack on this plane releases the lowest work, by anisotropic elasticity in plane strain. It is given as a range over the directions of the crack's front. It leaves out lattice trapping and plastic flow, so a ductile metal's real toughness is far higher. The z axis is the plane's normal, so a slab's upper face is (1 1 1).", "method": "r²SCAN in VASP 6.6.1 (a patched build), on 7 atoms that are 16.1 Å thick, in a cell of 2.82 × 2.82 Å at 60°, with about 12.5 Å of vacuum once they're apart. The learned potential PET-MAD ranked 1 cut of the plane's own cell, and searched the lowest for other forms, in 32 relaxations from shakes and bursts of heat. It searched 1 doubled cell and the 2×2 one likewise, for reconstructions and stepped cuts, in 179 more. r²SCAN then relaxed the starts that are listed, and every value and structure here is DFT's. No atom was added or removed, and a reconstruction of a longer period would be missed. Proposed forms in which a layer peels off, or a whole dense plane of a clean face slides onto other sites, were left out, since in a metastable crystal they begin another phase. The slab's middle, with 1 of its atoms, was held as in the crystal. The rest was relaxed on 256 k-points, and the energy is on 729 k-points, with Methfessel–Paxton smearing of 0.4 eV and, where its faces differ, a dipole correction. A relaxation had that only if the slab has a gap and its two vacuum levels differ by over 1 eV. The closed cell has the same points in the plane, and its cut was opened by lengthening its third vector, with fewer points along that as it opens, which can move the curve's tail by up to 3% of the work. All values are from plane waves to 600 eV and the PAW dataset Al. Stresses were corrected for the basis's Pulay stress. The clean cells were run without spin. PBEsol, RPBE and r²SCAN+rVV10 repeated the key energies, and the traction at r²SCAN's peak, as single points on its structures, strained to their own lattices, but for r²SCAN+rVV10, which is on r²SCAN's. The other functionals had the starting moments of r²SCAN's magnetic states, and tried no others. Bader's charges are from critic2. Neighbours are listed out to 3.44 Å, or to 1.22 times the nearest one's distance if that is more, and gaps are those on the k-mesh. There is no spin–orbit coupling, zero-point motion or temperature.", "known_errors": "The main method missed its check against published measurements, most of them taken from abstracts or at second hand: Griffith's toughness was off by 64% (1.3 MPa√m) at the median of 12 measured planes of metallic crystals, and too low in 9, as plastic flow adds to the real one, and the order was right in 60% of the pairs whose measurements differ by over 30%. The plane of lowest toughness was one that is seen to cleave most readily in 36 of 47 crystals. In a sample of planes, a finer k-mesh or a thicker slab moved the work by under 1%, but by 3% where a face reconstructs deeply. Single points in a second code, our DFT code, on the same structures gave most works within 2%, and all within about 4%. With dispersion a slab still attracts its images: twice the vacuum raised such functionals' works by up to 0.013 J/m², which is 3% of a layered crystal's. A harder search of the wider cells was then added wherever a wider form competes, except in metallic elements, but such a plane may have a still lower one. The traction is that of the cut of the lowest rigid work, and on the learned potential another cut's peak is over 10% lower in 4% of planes.", "rigid_work_of_separation_J_per_m2": {"r2SCAN": 1.888, "PBEsol": 1.948, "RPBE": 1.508, "r2SCAN+rVV10": 2.2}, "relaxed_work_of_separation_J_per_m2": {"r2SCAN": 1.884, "PBEsol": 1.945, "RPBE": 1.505, "r2SCAN+rVV10": 2.2}, "agreement_on_the_lowest_work": "The methods span 0.695 J/m², or 37% of their mean size.", "peak_traction_GPa": {"r2SCAN": 13.7, "PBEsol": 12.3, "RPBE": 10.9, "r2SCAN+rVV10": 14.1}, "agreement_on_the_traction": "The methods span 3.2 GPa, or 25% of their mean size.", "opening_at_the_peak_r2SCAN_ang": 0.49, "Griffith_toughness_r2SCAN_MPa_sqrt_m": [0.487, 0.488], "stiffness_along_the_normal_r2SCAN_GPa": 158, "cut": {"bonds_broken_in_the_cell": "3 Al–Al of 2.82 Å", "outermost_atoms": "1 Al on both faces", "gap_between_its_atomic_planes_ang": 2.3, "bonds_broken_per_nm2": 43.6, "rigid_work_per_broken_bond_r2SCAN_eV": 0.27}, "perfect_crystal_r2SCAN": {"space_group": "Fm-3m (225)", "conventional_cell_to_which_the_indices_refer": {"a_ang": 3.988}, "atoms": [{"element": "Al", "neighbours_ang": "12 Al at 2.820", "bader_charge_e": 0.0}]}, "rigid_opening_r2SCAN": {"columns": ["opening_ang", "energy_J_per_m2", "traction_GPa"], "rows": ["0 | 0.0 | 0.06", "0.15 | 0.067 | 8.01", "0.3 | 0.222 | 12.1", "0.45 | 0.417 | 13.6", "0.49 | 0.472 | 13.7", "0.6 | 0.621 | 13.3", "0.8 | 0.87 | 11.5", "1.05 | 1.123 | 8.85", "1.4 | 1.377 | 5.87", "1.9 | 1.6 | 3.36", "2.6 | 1.766 | 1.57", "3.6 | 1.858 | 0.46", "apart | 1.888 | –"]}, "starts_on_the_coarser_mesh_r2SCAN": [{"start": "the rigid cut", "work_J_per_m2": 1.88, "ended": "as the one given"}, {"start": "a shake of the best", "work_J_per_m2": 1.88}], "relaxed_slab_r2SCAN": {"work_function_eV": 4.08, "outermost_atoms_of_either_face": [{"element": "Al", "depth_ang": 0.0, "moved_outwards_ang": 0.02, "moved_sideways_ang": 0.0, "neighbours_ang": "6 Al at 2.820, 3 Al at 2.836", "bader_charge_e": 0.02}, {"element": "Al", "depth_ang": 2.32, "moved_outwards_ang": 0.0, "moved_sideways_ang": 0.0, "neighbours_ang": "9 Al at 2.818, 3 Al at 2.836", "bader_charge_e": -0.02}], "structure": {"cell_ang": [[2.82, 0.0, 0.0], [1.41, 2.442, 0.0], [0.0, 0.0, 26.3]], "atoms_ang": ["Al 1.410 0.814 6.228", "Al 2.820 1.628 8.549", "Al 4.230 2.442 10.846", "Al 5.640 3.256 13.158", "Al 7.050 4.070 15.469", "Al 8.460 4.884 17.766", "Al 9.870 5.699 20.088"]}}, "run_times": ["r²SCAN relaxation of the crystal, in VASP (1 atoms): 97 s on 16 vCPUs (AMD EPYC).", "a search of cuts and their faces on the learned potential PET-MAD (7 atoms): 77 s on 16 vCPUs (AMD EPYC).", "r²SCAN relaxation of a slab, in VASP (7 atoms): 77 s on 16 vCPUs (AMD EPYC).", "r²SCAN relaxation of a slab, from a shake, in VASP (7 atoms): 149 s on 16 vCPUs (AMD EPYC).", "r²SCAN single point of the closed cell, in VASP (7 atoms): 172 s on 16 vCPUs (AMD EPYC).", "r²SCAN single point of a slab, in VASP, 2 runs (7 atoms): 116 to 156 s each on 16 vCPUs (AMD EPYC).", "r²SCAN single point of a partly opened cut, in VASP, 11 runs (7 atoms): 65 to 202 s each on 16 vCPUs (AMD EPYC).", "PBEsol relaxation of the crystal, in VASP (1 atoms): 20 s on 16 vCPUs (AMD EPYC).", "PBEsol single point of the closed cell, in VASP (7 atoms): 49 s on 16 vCPUs (AMD EPYC).", "PBEsol single point of a slab, in VASP, 2 runs (7 atoms): 27 to 31 s each on 16 vCPUs (AMD EPYC, Intel Xeon).", "PBEsol single point of a partly opened cut, in VASP (7 atoms): 76 s on 16 vCPUs (AMD EPYC).", "RPBE relaxation of the crystal, in VASP (1 atoms): 23 s on 16 vCPUs (AMD EPYC).", "RPBE single point of the closed cell, in VASP (7 atoms): 58 s on 16 vCPUs (AMD EPYC).", "RPBE single point of a slab, in VASP, 2 runs (7 atoms): 27 to 39 s each on 16 vCPUs (AMD EPYC, Intel Xeon).", "RPBE single point of a partly opened cut, in VASP (7 atoms): 68 s on 16 vCPUs (AMD EPYC).", "r²SCAN+rVV10 single point of the closed cell, in VASP (7 atoms): 185 s on 16 vCPUs (AMD EPYC).", "r²SCAN+rVV10 single point of a slab, in VASP, 2 runs (7 atoms): 88 to 107 s each on 16 vCPUs (AMD EPYC).", "r²SCAN+rVV10 single point of a partly opened cut, in VASP (7 atoms): 217 s on 16 vCPUs (AMD EPYC).", "a search of faces in a wider cell on the learned potential PET-MAD, 2 runs (14 to 28 atoms): 154 to 249 s each on 16 vCPUs (AMD EPYC, Intel Xeon).", "r²SCAN phonons and stiffness of the unstrained crystal, in VASP (32 atoms): 5,259 s on 32 vCPUs (AMD EPYC)."]}